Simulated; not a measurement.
{"formula": "C4H4BrN2NaO3", "space_group": "C2/c", "property": "point defect", "of": {"defect": "H vacancy", "site": ["H", "8f", 0.2107, 0.0359, 0.2349]}, "method": {"name": "HSE06 supercell at one k-point, with the atoms held where r²SCAN+rVV10 left them after a search in PBEsol, and corrected for its size", "program": "VASP 6.6.1, with our DFT code for the band gap and the permittivities, and pydefect 0.10.1 for the correction", "known_error": "This sort of defect wasn't checked systematically, but donors' levels deeper than 0.1 eV were 0.3 eV from measured ones on average, and anion vacancies' 0.5 eV; it binds localised holes less deeply than our study in r²SCAN, by up to 2 eV in the widest gaps."}, "notes": ["The remaining notes are on the crystal's structure and ground state.", "The gap in r²SCAN+rVV10 is typically 20 to 30% too narrow, by our tests."], "caution": "Some of these results are doubtful; see the notes after them.", "values": {"host_band_gap_eV": 4.47, "stable_charges": [1, 0, -1], "transition_levels": [{"charges": "+1/0", "above_valence_band_eV": 1.27, "below_conduction_band_eV": 3.2}, {"charges": "0/-1", "above_valence_band_eV": 1.86, "below_conduction_band_eV": 2.61}]}, "structure": {"cell": {"a": 14.031, "b": 7.128, "c": 13.854, "beta": 103.03}, "sites": [["Na", "4e", 0, 0.1212, 0.25], ["Na", "4e", 0, 0.6339, 0.25], ["C", "8f", 0.1132, 0.1022, 0.6157], ["C", "8f", 0.1657, 0.083, 0.4599], ["C", "8f", 0.2135, 0.0473, 0.6699], ["C", "8f", 0.2246, 0.4556, 0.8915], ["O", "8f", 0.0454, 0.1258, 0.6565], ["O", "8f", 0.1535, 0.3596, 0.8571], ["O", "8f", 0.1489, 0.1151, 0.3709], ["N", "8f", 0.101, 0.1347, 0.5164], ["N", "8f", 0.2505, 0.493, 0.9917], ["H", "8f", 0.0377, 0.2005, 0.4791], ["H", "8f", 0.2044, 0.4464, 0.0349], ["H", "8f", 0.2107, 0.0359, 0.2349], ["H", "8f", 0.2483, 0.3221, 0.3021], ["Br", "8f", 0.0847, 0.3701, 0.125]], "relaxed_in": "r²SCAN+rVV10", "starting_structure": "a measured one from the Crystallography Open Database"}, "ground_state": {"method": "r²SCAN+rVV10", "program": "our DFT code", "energy_above_hull_meV_per_atom": 88, "magnetic_order": "none"}, "notes_on_the_results": {"notes": ["Charges from +1 to −3 were calculated, in a supercell of 180 atoms whose images lie 12.8 Å apart. There, at one mean-value k-point, away from Γ, VASP relaxed ten defect structures with PBEsol, and then, with r²SCAN+rVV10, the best at each charge that the defect held. A relaxation stops, often at its first step in the second functional, once it is predicted to gain under 4 meV more in the first or 8 meV in the second, and that gain is counted. One that runs out of steps may have up to 50 meV left. The size correction (after Kumagai and Oba) uses a static permittivity of 3.8 to 5.0 by axis. Of three sites it is on the one that is lowest at a charge of −1, by 0.01 and 0.69 eV in PBEsol. Its other charges were started only there, and on another site its levels may differ. Of the four sites that H has, only three were calculated.", "VASP then ran HSE06 on three of the defect's structures and on the perfect cell, with the atoms held. Those are the states that were stable in r²SCAN or might become so, and the hybrid hasn't tested any other charge. The valence-band top is the perfect cell's highest level, moved by r²SCAN's step from its k-point to the true top, and the gap of 4.5 eV is HSE06's by our DFT code.", "As the Fermi level rises through the gap, the defect's charge goes from +1 to 0, then −1. (+1/0) lies 1.27 eV above the valence-band top and 3.20 eV below the conduction-band bottom. (0/−1) lies 1.86 eV above the valence-band top and 2.61 eV below the conduction-band bottom.", "Counting from the valence-band top, the study from r²SCAN+rVV10's energies, in the same gap, has (+1/0) unsettled at 0.29 eV; (0/−1) at 2.50 eV. That study's energy at a charge of 0 isn't plain r²SCAN's, whose self-interaction tends to spread a carrier. The trapped hole's energy is taken from its orbital, as calculated in the same structure without that carrier.", "At a charge of −1, one H atom nearby moves 1.4 Å, into the empty site (so that the vacancy is then on that atom's site), and then has 1 C at 1.08 Å. At a charge of 0, with one unpaired electron and 44% of the atoms' spin on one C, one H atom nearby moves 1.6 Å, into the empty site (so that the vacancy is then on that atom's site), and then has 1 C at 1.08 Å. At a charge of +1, one H atom nearby moves 1.7 Å, into the empty site (so that the vacancy is then on that atom's site), and then has 1 C at 1.09 Å, and one Br and one C have formed a bond of 2.00 Å.", "With self-interaction taken out, the study in r²SCAN traps a hole 2.50 eV from the valence-band top, at a charge of 0. Methods can differ by half an eV or more on such a carrier, even on one structure.", "At a charge of −1, 0 and +1 the vacancy has moved from the site that is named to a neighbouring one, which may be of another kind. Only the nearest neighbours are listed, so longer bonds may be left out.", "In the study in r²SCAN, the last hole at a charge of +1 is bound hardly more deeply, if at all, than one that traps itself in the perfect crystal, which gains 0.91 eV with its self-interaction avoided. So it may belong or pass to the host, and that charge may not be stable. HSE06 often makes so wide a gap too narrow, by a few tenths of an eV or, in the widest, by over 2 eV, so levels may lie further from one edge or both than is given, and one just inside the true gap may be missed.", "The remaining notes are on the crystal's structure and ground state.", "Its volume ends 5% smaller than in the measured structure from which it began."]}, "run_times": {"this_property": ["Our DFT code, r²SCAN single point, 2 runs (60 atoms): 8 s (16 k-points) and 14 s (72 k-points) on 16 vCPUs (AMD EPYC).", "Our DFT code, r²SCAN single point with band energies, 3 runs (60 atoms): from 11 s (16 k-points, bands at 6 k-points) to 41 s (36 k-points, bands at 4 k-points) on 16 vCPUs, summing to 77 s.", "Our DFT code, HSE06 single point (60 atoms, 15 k-points): 2.3 min on 32 vCPUs (Intel Xeon).", "Our DFT code, r²SCAN DFPT Γ-point phonons, permittivity and Born charges with their ground state (60 atoms, 16 k-points, further k-points of its own for the field's response): 2.5 min on 16 vCPUs (AMD EPYC).", "pydefect, finite-size charge corrections, 28 runs: 2 to 4 s each on 4 vCPUs, summing to 85 s.", "Its runs, timed or not, include those on the perfect crystal, and the semilocal search for the defect's structures."]}}